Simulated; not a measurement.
{"formula": "YbReO3", "space_group": "Pnma", "property": "refractive index and optical absorption", "method": {"name": "r²SCAN by independent particles, moved to HSE06's gap, without excitons, local fields, phonons or spin–orbit coupling", "program": "dft", "known_error": "In our test on PbTe, whose gap spin–orbit coupling nearly closes, this method falsely made it a solar cell of 28% efficiency."}, "notes": ["Spin–orbit coupling, which is left out, may change the gap and this spectrum.", "The onsets share the error of HSE06's gap. In our one test on a magnet of a 4d or 5d metal HSE06's gap was about 2 eV wider than the measured one, and in 44 magnetic insulators of 3d metals it missed by 0.7 eV on average.", "Coordinates of k are in the reciprocal axes of the conventional cell.", "The remaining notes are on the crystal's structure and ground state.", "r²SCAN binds trivalent Yb too weakly, by about 0.6 eV for each Yb atom beyond its usual error, and divalent YbCl₂ by 0.4, in our tests against measurement.", "r²SCAN puts ytterbium's filled 4f states too high, so the real gap may be much wider than r²SCAN's.", "With spin–orbit coupling a gap in r²SCAN is usually too narrow, so it needn't be nearer the real one than the gap without.", "The magnetic orders were compared without spin–orbit coupling, which is strong on Re, and can change which is lowest.", "r²SCAN can choose the wrong magnetic order, or give one to a crystal that really has none."], "caution": "Some of these results are doubtful; see the notes after them.", "structure": {"cell": {"a": 5.741, "b": 7.708, "c": 5.278}, "sites": [["Yb", "4c", 0.0707, 0.25, 0.472], ["Re", "4a", 0, 0, 0], ["O", "4c", 0.4616, 0.25, 0.6132], ["O", "8d", 0.2, 0.5543, 0.6897]], "relaxed_in": "r²SCAN", "starting_structure": "a calculated one from the Open Quantum Materials Database"}, "values": {"refractive_index_at_long_wavelengths": 3.66, "electronic_permittivity": 13.4, "refractive_index_at_589_nm": 1.63, "refractive_index_at_589_nm_by_polarisation": {"along a": 1.83, "along b": 1.59, "along c": 1.46}, "birefringence_at_long_wavelengths": 0.191, "birefringence_at_589_nm": 0.369, "abbe_number": null, "onset_of_direct_absorption_at_1_per_μm_eV": 1.21, "onset_above_band_gap_eV": 0.04, "onset_of_direct_absorption_at_10_per_μm_eV": 1.34, "direct_absorption_at_589_nm_per_μm": 67, "efficiency_of_an_ideal_solar_cell_0.5_μm_thick_by_direct_absorption_percent": 31.8}, "ground_state": {"method": "r²SCAN", "program": "dft", "energy_above_hull_meV_per_atom": 207, "magnetic_order": "antiferromagnetic"}, "notes_on_the_results": {"notes": ["Spin–orbit coupling takes much of r²SCAN's gap, so this spectrum, which lacks it, may be far from the real one.", "Every transition is moved up by 0.96 eV, which makes the least direct gap 1.20 eV, as in HSE06. The band gap in HSE06 is 1.18 eV, and without phonons nothing is absorbed between the two.", "The transition across r²SCAN's least direct gap, at the zone-boundary point k = (0, 0.5, 0.5), is weak: its Kane energy 2|p|²/m is 0.03 eV, as a mean over polarisations (0.00 along a, 0.02 along b and 0.07 along c). That is summed over the 2 transitions within about 0.03 eV of the lowest. No transition at that point up to 3.0 eV higher has a mean Kane energy of 1 eV.", "Some polarisation reaches 1 per μm at 1.20 eV, and at 1.30 eV all of them do, a spread of 0.10 eV. By axis, it is first reached at 1.30 eV along a, 1.22 eV along b and 1.20 eV along c.", "Up to 8 eV, the mean ε₂, smoothed by 0.1 eV, has peaks of 26 at 1.6 eV, 11 at 3.1 eV and 6.2 at 6.6 eV.", "Light of 589 nm lies above the direct gap, so the index there is the real part of a complex one, which we haven't tested and which can change fast with the wavelength. The mean index doesn't rise from 656 nm to 486, where it is 3.03 and 2.31, so it has no Abbe number.", "Sunlight (AM1.5G) offers 41.2 mA/cm² above the band gap of 1.18 eV, of which a film 500 nm thick on a mirror, with no reflection at its front, absorbs 39.3. With only the radiative loss of a perfect absorber with that gap, a film's efficiency would be 31.8%. That is as uncertain as the absorption near the edge.", "The shift exceeds the gap that it corrects, so the strength of the absorption near the edge is uncertain. Where that absorption is strong, the index is uncertain too, even at long wavelengths. In a magnet one shift for all transitions is crude, and those within an ion's own shell, which colour many such crystals, are missing. If p, d or f levels of Re form a band edge, spin–orbit coupling mixes them, which can brighten a weak or forbidden transition, though not one that parity forbids, and can shrink the spread between polarisations. r²SCAN misplaces the f levels of Yb, so the transitions from or to them are unreliable.", "HSE06 can hold up moments and open a false gap in a compound of a 4d or 5d metal that is really a metal, as many ruthenates and molybdates are."]}, "run_times": {"this_property": ["HSE06 single point with band energies (20 atoms, 36 k-points, bands at 9 k-points, spin-polarised): 9.1 min on 16 vCPUs (Intel Xeon).", "r²SCAN single point with independent-particle optics, 2 runs (20 atoms, 180 k-points, spin-polarised): 2.3 min (1 k-point for the optics, 63 empty bands) and 27 min (94 empty bands, k·p interpolation between the k-points) on 16 vCPUs (Intel Xeon).", "Together these used 10 vCPU-hours."]}}